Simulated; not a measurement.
{"formula": "Bi2GeO5", "space_group": "Cmc2_1", "property": "point defect", "of": {"defect": "Sb on Ge's site"}, "method": {"name": "r²SCAN supercell at one k-point, searched from several starting structures in PBEsol, relaxed in VASP, given its energies by single points in our DFT code, corrected for its size, and set against HSE06's band edges, with VASP's changes of energy in a larger supercell of 144 atoms", "program": "VASP 6.6.1 for the supercells' structures, with our DFT code for their energies, our DFT code for the band edges and the permittivity, and pydefect 0.10.1 for the correction", "known_error": "Twenty donors' levels were 0.15 eV from measured ones on average, but the seven deeper than 0.1 eV were 0.4 off and the worst 1.4; formation energies were 0.5 eV off for Schottky and Frenkel pairs, nearly all in halides, and a like calculation of neutral oxygen vacancies was 0.8 eV off; those tests had no larger supercell. All those tests but the oxygen vacancies' had VASP's energies for the supercells, and not our DFT code's. The cells weren't relaxed again in our DFT code, which would usually change the energies only slightly. A capture's relaxation and emission peak are more sensitive to that."}, "notes": ["Charges from +1 to −1 were calculated, in a supercell of 64 atoms whose images lie 9.9 Å apart. There, at one mean-value k-point, away from Γ, VASP relaxed twelve defect structures with PBEsol, and then, with r²SCAN, the best at each charge that the defect held. A relaxation stops, often at its first step in the second functional, once it is predicted to gain under 4 meV more in the first or 8 meV in the second, and that gain is counted. One that runs out of steps may have up to 50 meV left. The size correction (after Kumagai and Oba) uses a static permittivity of 21 to 41 by axis.", "Only the nearest neighbours are listed, so longer bonds may be left out. In such a compound of Bi, HSE06's gap may be too wide as well as too narrow, and the levels' depths err with it. The edges' error also passes into the formation energies of charged states, and of those with a shallow or localised carrier.", "The remaining notes are on the crystal's structure and ground state.", "With spin–orbit coupling a gap in r²SCAN is usually too narrow, so it needn't be nearer the real one than the gap without."], "caution": "The crystal's structure or ground state is in some doubt; see the notes after the results.", "structure": {"cell": {"a": 15.722, "b": 5.519, "c": 5.401}, "sites": [["Bi", "8b", 0.1684, 0.2193, 0], ["Ge", "4a", 0, 0.3138, 0.4578], ["O", "4a", 0, 0.4163, 0.7719], ["O", "8b", 0.0959, 0.1682, 0.4065], ["O", "8b", 0.2481, 0.0146, 0.7236]], "relaxed_in": "r²SCAN", "starting_structure": "a calculated one from the Materials Project"}, "values": {"host_band_gap_eV": 3.76, "stable_charges": [1, -1], "transition_levels": [{"charges": "+1/-1", "above_valence_band_eV": 2.11, "below_conduction_band_eV": 1.65}], "formation_energy_with_fermi_level_at_valence_band_top_eV": {"+1": -0.82, "0": 1.71, "-1": 3.4}, "formation_energy_with_fermi_level_in_mid_gap_eV": 1.06, "growth_for_these_energies": {"favours_the_defect": "most", "chemical_potentials_from_elements_at_0_K_eV": {"Sb": -0.41, "Ge": -1.43}, "in_equilibrium_with": ["the phases into which the crystal would decompose, in its place", "elemental Bi", "solid Bi₄Ge₃O₁₂ from the Materials Project", "solid Bi₃SbO₇ from the Materials Project"]}, "capture_of_a_carrier": {"charge_before": 0, "captures": "electron", "zero_phonon_line_eV": 2.07, "relaxation_energy_eV": 1.54, "mean_phonon_energy_meV": 37, "huang_rhys_factor": 41.5, "classical_barrier_to_nonradiative_capture_eV": 0.05, "emission_peak_if_radiative_eV": null, "emission_width_at_300_K_eV": null}}, "ground_state": {"method": "r²SCAN", "program": "our DFT code", "energy_above_hull_meV_per_atom": 9, "magnetic_order": "none"}, "notes_on_the_results": {"notes": ["Aligned by the mean electrostatic potential, HSE06's valence-band top lies 0.54 eV below r²SCAN's, and its conduction-band bottom 0.26 eV above r²SCAN's, whose gap is 2.97 eV with the supercell's settings. These values leave out spin–orbit coupling, which narrows the ground state's gap by 0.27 eV. Unless it is said below, a deep level stays put while those edges move, so its depth changes by that edge's shift.", "The formation energies and levels are from single points in our DFT code with r²SCAN, at the same k-point, on the structures that VASP relaxed: the perfect cell's and the defect's at charges of +1, 0 and −1. The elements' energies are our DFT code's too, as the chemical potentials are. The structures, the spins, the orbitals that decide which states count, the changes in the larger supercell and the relaxation that follows a capture are VASP's. So are r²SCAN's own gap and band edges above.", "With r²SCAN, VASP also relaxed the states that are stable or nearly so in a larger supercell, of 144 atoms whose images lie 12.6 Å apart, and corrected them likewise. That changed their energies by −0.02 eV at +1, 0.00 eV at 0 and +0.02 eV at −1. The results include those changes, while the structures, the relaxation that follows a capture and any other state's energy are the first cell's. Counting from the valence-band top, the first cell alone gave (+1/−1) at 2.08 eV.", "The level (+1/−1) takes more than one electron at once (negative U), and there the charge 0 lies 0.42 eV higher.", "At a charge of +1, it has 4 O at 1.85 to 1.92 Å, where Ge had 4 O at 1.73 to 1.80 Å. At a charge of −1, it has 3 O at 1.93 to 1.99 Å, where Ge had 4 O at 1.73 to 1.80 Å (of which 1 O is now 2.96 Å away), and lies 0.3 Å off the site, and one O atom has moved 1.5 Å away from the defect's site.", "These energies put the crystal 9 meV per atom above its competing phases of other formulas, which is within the functional's error, so it is taken as level with them, which narrows the chemical potentials' range or fixes them.", "At a charge of 0 the defect can capture an electron from the conduction-band bottom, which frees 2.07 eV. The atoms then move, by 6.1 amu^½ Å in mass-weighted distance, and give 1.54 eV to phonons, so the emission peaks at 0.53 eV. Of that relaxation, 0.31 eV is the correction for the cell's size, mostly for the ions' polarisation beyond it. The motion and its forces are only those within the cell. By the forces that set off that motion, the phonons' mean energy is 37 meV, and so the Huang–Rhys factor is 41. That makes the band 0.56 eV wide at half its height in the cold, and 0.72 eV at 300 K. The two states' parabolas cross 0.05 eV up, which is the classical barrier to capture without light. Any error in HSE06's gap passes into these energies. This capture is at the level (0/−1), 1.69 eV above the valence-band top and 2.07 eV below the conduction-band bottom. That isn't among the levels above, since the state at a charge of 0 misses being stable by 0.42 eV where it comes nearest. In that state, with one unpaired electron and 71% of the atoms' spin on three O and one Sb, it has 4 O at 1.91 to 2.08 Å, where Ge had 4 O at 1.73 to 1.80 Å, and lies 0.3 Å off the site. Stiff modes rule the phonons' mean energy, so the Huang–Rhys factor is a lower bound. By these energies so much of what the capture frees goes to phonons that it would hardly give light, so its peak and width are only for information. In our tests in GaN, this method's emission peaks were 0.15 to 0.9 eV too low.", "O₂ is taken as no richer than at 1000 K and 1 bar, and all else is at 0 K. With the Fermi level less than 0.82 eV above the valence-band top, or less than 0.37 eV below the conduction-band bottom, its energy is below zero, so it would form until it had pushed the Fermi level back.", "The remaining notes are on the crystal's structure and ground state.", "Learned potentials relaxed some other structures of this formula and put them higher, and DFT didn't calculate them, so one may still be lower.", "Without spin–orbit coupling, a wide gap in r²SCAN of an oxide of Bi is typically within about 10% of the measured edge of absorption."]}, "run_times": {"this_property": ["Our DFT code, r²SCAN single point, 5 runs: from 23 s (16 atoms, 36 k-points) to 2.2 min (64 atoms, 1 k-point, spin-polarised) on 4 vCPUs (Intel Xeon), summing to 4.2 min.", "Our DFT code, HSE06 single point with band energies (16 atoms, 24 k-points, bands at 2 k-points): 41 s on 16 vCPUs (AMD EPYC).", "Our DFT code, r²SCAN single point with band energies (16 atoms, 100 k-points, bands at 4 k-points): 21 s on 4 vCPUs (AMD EPYC).", "Our DFT code, r²SCAN DFPT Γ-point phonons, permittivity and Born charges with their ground state (16 atoms, 36 k-points, further k-points of its own for the field's response): 37 s on 16 vCPUs (AMD EPYC).", "Our DFT code, r²SCAN DFPT Γ-point phonons with their ground state (16 atoms, 200 k-points): 93 s on 16 vCPUs (AMD EPYC).", "pydefect, finite-size charge corrections, 15 runs: 2 to 3 s each on 4 vCPUs (AMD EPYC), summing to 32 s.", "Its runs, timed or not, include those on the perfect crystal, and any on an element, but not those behind its hull of competing phases."]}}